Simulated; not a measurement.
{"material": "amorphous Al₆₁Zr₃₂Nb₇ oxide", "family": "amorphous high-κ oxides", "design": {"base": "Al", "second": "Nb", "second_percent": 7, "third": "Zr", "third_percent": 32, "fourth": null, "fourth_percent": 0, "nitrogen": 0}, "nominal_atomic_percent": {"Al": 22.34, "Nb": 2.56, "O": 63.37, "Zr": 11.72}, "method": "One cell of this glass, which learned potentials quenched from the melt and DFT then relaxed. One cell's values scatter about the glass's. Springs kept the hot anions from pairing. So fast a quench leaves more disorder than a real glass has, and the composition may really crystallise or unmix. VASP then calculated the cells in r²SCAN+rVV10 at one k-point, without spin. A cell counts as relaxed if no force is over 0.15 eV/Å. A learned potential proposes how the ions follow a strain or a field, and directions in which it slides are pinned. That can leave one cell's modulus a fifth too high. The moduli are Voigt's averages, an upper bound. Neighbours are counted within 1.32 times the cation's usual distance to its three nearest anions, and their means are over the cations. The mean bond length averages each kind of bond's median. The formation energy is from the elements' crystals and molecules, whose runs had their own cutoff and k-meshes, with no correction. The electrons' responses are plain r²SCAN's. The spectrum is of independent electrons on a finer mesh, with the empty bands raised by HSE06's shift. Tauc's line is fitted where α is 30,000 to 200,000 per cm, and no gap is given where it ends well below the cells' lowest transitions. The index is at 633 nm, from ε∞ in a finite field, with that spectrum's dispersion.", "check_against_measurements": {"summary": "Against measurements on dense films and bulk glasses of oxides and oxynitrides, this method's mean error, and its root-mean-square error in a change, were: density 1% low and 5% (45 cases); Young's modulus 18% low and 21% (29 cases); index 1% high and 3% (34 cases); dielectric constant κ 3% low and 37% (76 cases); Tauc gap 13% low and 23% (31 cases, and 1 with no value). Over amorphous materials of all sorts, they were 1% high and 2% for 50 bond lengths, and 1% high and 13% for 53 coordination numbers. No formation energy or thermal conductivity was compared.", "properties": {"density": {"bar": "met", "least_change_taken_as_resolved": "12%"}, "Young's modulus": {"bar": "missed, with an error in a change of 21% (23% among films), against a bar of 11% and 64% for predicting no change", "least_change_taken_as_resolved": "26%"}, "refractive index": {"bar": "missed, with an error in a change of 4.1% among films, against a bar of 3.5% and 19% for predicting no change", "least_change_taken_as_resolved": "7%"}, "dielectric constant κ": {"bar": "missed, with an error in a change of 37% (45% among films), against a bar of 15% and 90% for predicting no change", "least_change_taken_as_resolved": "57%"}, "Tauc gap": {"bar": "missed, with an error in a change of 23%, against a bar of 9% and 39% for predicting no change", "least_change_taken_as_resolved": "26%"}, "mean bond length": {"bar": "missed, with an error in a change of 2.7% among films, against a bar of 2% and 22% for predicting no change", "least_change_taken_as_resolved": "4%"}, "mean coordination number": {"bar": "missed, with an error in a change of 13% (15% among films), against a bar of 10% and 69% for predicting no change", "least_change_taken_as_resolved": "17%"}}}, "known_limit": "In the comparison with measurements, five of nine films with much La or Zr had a calculated κ of 1.6 to 1.8 times the measured one, though two of LaLuO₃ had a third too little. So a rise in κ that comes from adding either may not be real.", "atoms_in_the_cell": {"Al": 22, "Nb": 2, "O": 62, "Zr": 12}, "density_g_per_cm3": 4.192, "youngs_modulus_gpa": 123.445, "mean_coordination": 5.25, "mean_bond_length_angstrom": 1.944, "formation_energy_ev_per_atom": -3.33, "static_dielectric_constant": 14.741, "refractive_index": 1.913, "tauc_gap_ev": 4.676, "bulk_modulus_gpa": 105.945, "shear_modulus_gpa": 47.268, "electronic_dielectric_constant": 3.561, "hse06_gap_between_levels_at_gamma_ev": 4.1, "failures": [], "structure_from_the_learned_potential": {"cubic_cell_side_angstrom": 10.444, "positions_angstrom": {"Al": [[6.931, 6.738, 0.289], [0.958, 0.605, 10.041], [7.732, 8.489, 8.168], [2.805, 6.966, 6.079], [2.997, 7.125, 3.211], [4.086, 10.376, 10.338], [4.817, 4.869, 7.148], [2.698, 9.762, 2.094], [10.027, 6.694, 7.453], [1.909, 6.173, 8.657], [7.94, 5.524, 5.496], [4.151, 5.626, 9.881], [9.549, 5.424, 9.995], [1.026, 7.289, 0.555], [8.934, 2.616, 0.407], [10.367, 3.683, 5.022], [1.765, 3.567, 10.282], [4.777, 7.818, 8.216], [5.82, 0.148, 8.298], [0.084, 9.101, 2.615], [0.138, 4.39, 2.016], [0.162, 6.521, 4.37]], "Nb": [[8.521, 3.238, 7.684], [7.185, 3.586, 2.663]], "O": [[9.552, 6.298, 5.75], [3.779, 6.236, 8.098], [5.32, 4.425, 8.852], [4.422, 9.868, 1.593], [6.957, 2.441, 7.047], [7.498, 10.185, 8.788], [6.61, 9.692, 3.989], [3.031, 9.781, 3.996], [1.946, 4.424, 8.715], [0.232, 6.693, 9.272], [1.678, 0.929, 6.546], [9.281, 8.323, 7.372], [4.885, 0.971, 4.218], [1.154, 0.076, 2.578], [1.181, 3.842, 6.173], [9.062, 3.421, 2.053], [8.003, 7.889, 9.826], [5.366, 6.903, 9.929], [2.639, 2.528, 3.907], [0.203, 4.862, 3.735], [1.377, 6.791, 7.104], [5.903, 4.307, 1.524], [10.273, 3.764, 10.288], [5.075, 1.253, 9.537], [4.095, 3.185, 6.772], [1.625, 3.522, 1.631], [9.804, 1.078, 0.335], [7.777, 2.935, 9.484], [2.385, 10.277, 0.318], [2.025, 8.046, 2.048], [10.285, 2.056, 4.365], [4.626, 9.385, 9.008], [7.217, 2.0, 3.864], [4.649, 2.024, 1.576], [5.3, 0.412, 6.639], [6.298, 8.001, 7.398], [3.778, 8.354, 6.588], [1.846, 7.028, 4.555], [9.108, 5.161, 8.13], [3.696, 5.57, 2.835], [8.79, 3.894, 5.808], [1.832, 2.008, 9.404], [9.767, 7.659, 3.363], [0.11, 5.92, 1.184], [7.076, 7.073, 4.815], [3.983, 5.684, 5.693], [3.64, 4.072, 0.253], [6.665, 6.995, 2.031], [7.203, 1.983, 1.223], [4.512, 7.701, 3.945], [7.019, 9.639, 1.28], [7.63, 4.981, 3.77], [0.21, 9.976, 8.909], [8.951, 9.94, 2.723], [0.093, 9.942, 4.975], [9.871, 2.016, 7.649], [2.569, 6.646, 10.241], [7.963, 5.352, 0.235], [10.309, 8.677, 0.863], [8.375, 0.256, 6.18], [6.324, 4.976, 6.138], [5.304, 3.704, 3.92]], "Zr": [[5.711, 3.05, 10.297], [10.158, 10.313, 7.019], [2.142, 2.758, 7.395], [5.559, 2.299, 5.567], [7.67, 8.137, 3.192], [1.687, 0.885, 4.453], [5.963, 0.59, 2.375], [3.587, 3.542, 2.46], [8.641, 9.749, 0.178], [4.762, 9.486, 5.101], [8.804, 0.678, 4.364], [5.426, 5.838, 4.235]]}}, "structure_relaxed_by_dft": {"cubic_cell_side_angstrom": 10.432, "positions_angstrom": {"Al": [[6.909, 6.728, 0.299], [0.955, 0.601, 10.032], [7.726, 8.484, 8.174], [2.802, 6.959, 6.077], [3.001, 7.131, 3.209], [4.074, 10.372, 10.325], [4.81, 4.867, 7.133], [2.692, 9.75, 2.089], [10.009, 6.691, 7.447], [1.903, 6.171, 8.644], [7.939, 5.509, 5.487], [4.137, 5.614, 9.864], [9.531, 5.416, 9.984], [1.017, 7.28, 0.553], [8.92, 2.614, 0.411], [10.362, 3.666, 5.011], [1.754, 3.561, 10.27], [4.766, 7.812, 8.21], [5.814, 0.149, 8.292], [0.089, 9.095, 2.618], [0.13, 4.387, 2.027], [0.168, 6.517, 4.372]], "Nb": [[8.527, 3.23, 7.678], [7.165, 3.579, 2.671]], "O": [[9.544, 6.288, 5.746], [3.766, 6.235, 8.081], [5.304, 4.428, 8.835], [4.411, 9.863, 1.592], [6.959, 2.436, 7.034], [7.481, 10.173, 8.804], [6.641, 9.689, 4.012], [3.022, 9.752, 3.983], [1.938, 4.42, 8.703], [0.227, 6.684, 9.261], [1.686, 0.916, 6.528], [9.265, 8.314, 7.364], [4.869, 0.955, 4.212], [1.15, 0.092, 2.563], [1.187, 3.844, 6.157], [9.053, 3.418, 2.052], [7.995, 7.88, 9.836], [5.354, 6.893, 9.913], [2.65, 2.523, 3.892], [0.206, 4.861, 3.738], [1.37, 6.796, 7.095], [5.887, 4.304, 1.513], [10.253, 3.754, 10.254], [5.071, 1.255, 9.526], [4.084, 3.188, 6.758], [1.615, 3.522, 1.63], [9.793, 1.077, 0.336], [7.765, 2.92, 9.47], [2.374, 10.252, 0.314], [2.01, 8.037, 2.049], [10.27, 2.045, 4.353], [4.612, 9.379, 8.998], [7.201, 1.992, 3.87], [4.656, 2.023, 1.572], [5.293, 0.422, 6.636], [6.288, 8.013, 7.392], [3.765, 8.354, 6.587], [1.851, 7.02, 4.55], [9.084, 5.161, 8.115], [3.696, 5.576, 2.825], [8.789, 3.881, 5.798], [1.836, 1.999, 9.4], [9.755, 7.65, 3.361], [0.102, 5.906, 1.176], [7.074, 7.055, 4.807], [3.985, 5.687, 5.683], [3.624, 4.065, 0.251], [6.636, 6.969, 2.043], [7.207, 1.985, 1.23], [4.52, 7.699, 3.943], [6.982, 9.606, 1.295], [7.651, 4.973, 3.755], [0.211, 9.962, 8.898], [8.939, 9.929, 2.688], [0.083, 9.917, 4.938], [9.899, 2.024, 7.64], [2.562, 6.638, 10.233], [7.941, 5.342, 0.227], [10.301, 8.67, 0.862], [8.388, 0.269, 6.199], [6.324, 4.955, 6.126], [5.307, 3.702, 3.903]], "Zr": [[5.717, 3.051, 10.276], [10.174, 10.288, 7.008], [2.129, 2.749, 7.387], [5.549, 2.294, 5.566], [7.662, 8.126, 3.184], [1.694, 0.884, 4.431], [5.951, 0.585, 2.376], [3.589, 3.55, 2.442], [8.624, 9.744, 0.215], [4.765, 9.473, 5.105], [8.785, 0.66, 4.362], [5.427, 5.841, 4.222]]}}, "run_times": ["melt and quench on the learned potential PET-MAD-S 1.6 (with VASP's single points, to correct its pressure), 6 runs (98 to 104 atoms): 6,893 to 7,285 s each on 4 vCPUs (AMD EPYC).", "r²SCAN+rVV10 relaxation in VASP, 6 runs (98 to 104 atoms): 303 to 701 s each on 16 vCPUs (AMD EPYC, Intel Xeon).", "r²SCAN response to a field in VASP, 4 runs (98 to 104 atoms): 805 to 1,572 s each on 16 vCPUs (AMD EPYC, Intel Xeon).", "r²SCAN+rVV10 force constants in VASP, 4 runs (98 to 104 atoms): 508 to 655 s each on 16 vCPUs (AMD EPYC, Intel Xeon).", "r²SCAN+rVV10 elastic constants in VASP, 6 runs (98 to 104 atoms): 632 to 1,185 s each on 16 vCPUs (AMD EPYC, Intel Xeon).", "HSE06 levels in VASP, 4 runs (98 to 104 atoms): 179 to 333 s each on 16 vCPUs (AMD EPYC, Intel Xeon).", "r²SCAN optical spectrum in VASP, 4 runs (98 to 104 atoms): 473 to 552 s each on 16 vCPUs (AMD EPYC, Intel Xeon)."]}